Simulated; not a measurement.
{"material": "amorphous Ga₀.₉Hf₀.₁O₁.₅₅ on GaN", "family": "amorphous insulators on GaN and silicon carbide", "design": {"channel": "GaN", "host": "Ga", "guest": "Hf", "share": 0.1, "nitrogen": 0}, "what": "one periodic stack of amorphous Ga₀.₉Hf₀.₁O₁.₅₅ and GaN(0001), with two interfaces", "formula": "Ga164Hf5H18N120O85", "method": "Quenched from the melt with the learned potential PET-MAD, and partly relaxed in r²SCAN with the channel's inner planes held. The barriers use this stack's line-up, HSE06 edges for the channel, and dielectric-dependent PBE0 edges for the vibrating glass. The channel is two mirrored halves, whose backs are capped with hydrogen and face each other across a gap.", "check_against_measurements": {"summary": "Barriers for holes were compared with 18 photoemission values from three groups, mostly of simple oxides on GaN. A change of insulator within one group's values was 0.63 eV off, against 1.03 eV for predicting no change, but among the metal oxides alone it was hardly better than predicting no change. Barriers for electrons failed the same check (1.6 eV off, no better than no change), and oxynitrides, the interface's own dipole and the other properties are unchecked.", "properties": {"barrier for holes": {"bar": "missed, with an error in a change of 0.63 eV, where 0.5 was allowed and predicting no change gives 1.03", "least_change_taken_as_resolved": "0.65 eV"}}, "failed": {"barrier for electrons": "an error in a change of 1.63 eV, against a bar of 0.50 and 1.60 for predicting no change"}}, "known_limit": "Against 12 measured cases on GaN and SiC, ten of this method's conduction edges were within about 0.8 eV, as often high as low. MgO's was about 3 eV too low, and that of an oxide of Al and Ti 1.5 eV too high. So a change in the barrier for electrons between insulators was no better than predicting none.", "caveats": ["By our own rule, a cell is partly crystallised if its cations' strongest Bragg peak is over half a perfect crystal's. Glassy ones have 0.15 to 0.4 of it, and some lie between.", "The hybrid's gaps of these glasses can miss those of real films by about 2 eV either way. Silica's is 9.9 eV against a measured 8.9 (Afanas'ev and Stesmans, 2000), and MgO's barriers on GaN are 2.3 eV for holes and 0.1 for electrons, against a measured 1.2 and 2.8 (Supardan and colleagues, 2019)."], "against_photoemission": "This very pair wasn't compared. In the check's Ga₂O₃ on GaN, the insulator's conduction edge over the channel's valence edge is 0.38 eV below one group's measured value, and the barrier for holes is within 0.1 eV of one group's measured value. This design may miss by another amount.", "quench_ps": 14.7, "partly_crystallised": false, "strongest_bragg_peak_of_the_cations": 0.336, "barriers_ev": {"electrons": 0.33, "holes": 1.388}, "r2scan_gap_at_one_k_point_ev": 2.321, "largest_force_left_ev_angstrom": 0.11, "structure_from_learned_potential": {"lattice_angstrom": [[9.567, 5.524, 0.0], [-9.567, 5.524, 0.0], [0.0, 0.0, 45.364]], "sites_fractional": [["Ga", 0.9907, 0.4874, 0.6188], ["Ga", 0.166, 0.8293, 0.6176], ["Ga", 0.9993, 0.9946, 0.6177], ["Ga", 0.1636, 0.3255, 0.6187], ["Ga", 0.3261, 0.6624, 0.6184], ["Ga", 0.3287, 0.1576, 0.6171], ["Ga", 0.4963, 0.4985, 0.6167], ["Ga", 0.6661, 0.8293, 0.6185], ["Ga", 0.502, 0.0002, 0.6185], ["Ga", 0.6604, 0.3345, 0.6211], ["Ga", 0.8351, 0.6636, 0.6186], ["Ga", 0.8305, 0.1612, 0.6182], ["N", 0.1582, 0.6575, 0.6049], ["N", 0.3342, 0.9942, 0.6034], ["N", 0.1644, 0.1611, 0.6036], ["N", 0.3278, 0.4963, 0.6043], ["N", 0.4981, 0.83, 0.6051], ["N", 0.4944, 0.3294, 0.6047], ["N", 0.6674, 0.6636, 0.6044], ["N", 0.8315, 0.9946, 0.6042], ["N", 0.6667, 0.1701, 0.6054], ["N", 0.8281, 0.4942, 0.6046], ["N", 0.9998, 0.8295, 0.6037], ["N", 0.9979, 0.3264, 0.6041], ["Ga", 0.1652, 0.6651, 0.5615], ["Ga", 0.3336, 0.9991, 0.5609], ["Ga", 0.1663, 0.1662, 0.561], ["Ga", 0.3321, 0.4992, 0.5613], ["Ga", 0.4999, 0.833, 0.5617], ["Ga", 0.4999, 0.3327, 0.5614], ["Ga", 0.6675, 0.6667, 0.5613], ["Ga", 0.8332, 0.9994, 0.5613], ["Ga", 0.6668, 0.1679, 0.5619], ["Ga", 0.8324, 0.4989, 0.5617], ["Ga", 1.0, 0.8328, 0.5611], ["Ga", 0.9999, 0.3326, 0.5614], ["N", 0.0, 0.5, 0.5471], ["N", 0.1667, 0.8333, 0.5471], ["N", 0.0, 0.0, 0.5471], ["N", 0.1667, 0.3333, 0.5471], ["N", 0.3333, 0.6667, 0.5471], ["N", 0.3333, 0.1667, 0.5471], ["N", 0.5, 0.5, 0.5471], ["N", 0.6667, 0.8333, 0.5471], ["N", 0.5, 0.0, 0.5471], ["N", 0.6667, 0.3333, 0.5471], ["N", 0.8333, 0.6667, 0.5471], ["N", 0.8333, 0.1667, 0.5471], ["Ga", 0.0, 0.5, 0.504], ["Ga", 0.1667, 0.8333, 0.504], ["Ga", 0.0, 0.0, 0.504], ["Ga", 0.1667, 0.3333, 0.504], ["Ga", 0.3333, 0.6667, 0.504], ["Ga", 0.3333, 0.1667, 0.504], ["Ga", 0.5, 0.5, 0.504], ["Ga", 0.6667, 0.8333, 0.504], ["Ga", 0.5, 0.0, 0.504], ["Ga", 0.6667, 0.3333, 0.504], ["Ga", 0.8333, 0.6667, 0.504], ["Ga", 0.8333, 0.1667, 0.504], ["N", 0.1667, 0.6667, 0.4899], ["N", 0.3333, 1.0, 0.4899], ["N", 0.1667, 0.1667, 0.4899], ["N", 0.3333, 0.5, 0.4899], ["N", 0.5, 0.8333, 0.4899], ["N", 0.5, 0.3333, 0.4899], ["N", 0.6667, 0.6667, 0.4899], ["N", 0.8333, 1.0, 0.4899], ["N", 0.6667, 0.1667, 0.4899], ["N", 0.8333, 0.5, 0.4899], ["N", 0.0, 0.8333, 0.4899], ["N", 1.0, 0.3333, 0.4899], ["Ga", 0.1667, 0.6667, 0.4467], ["Ga", 0.3333, 1.0, 0.4467], ["Ga", 0.1667, 0.1667, 0.4467], ["Ga", 0.3333, 0.5, 0.4467], ["Ga", 0.5, 0.8333, 0.4467], ["Ga", 0.5, 0.3333, 0.4467], ["Ga", 0.6667, 0.6667, 0.4467], ["Ga", 0.8333, 1.0, 0.4467], ["Ga", 0.6667, 0.1667, 0.4467], ["Ga", 0.8333, 0.5, 0.4467], ["Ga", 0.0, 0.8333, 0.4467], ["Ga", 1.0, 0.3333, 0.4467], ["N", 0.0, 0.5, 0.4326], ["N", 0.1667, 0.8333, 0.4326], ["N", 0.0, 0.0, 0.4326], ["N", 0.1667, 0.3333, 0.4326], ["N", 0.3333, 0.6667, 0.4326], ["N", 0.3333, 0.1667, 0.4326], ["N", 0.5, 0.5, 0.4326], ["N", 0.6667, 0.8333, 0.4326], ["N", 0.5, 0.0, 0.4326], ["N", 0.6667, 0.3333, 0.4326], ["N", 0.8333, 0.6667, 0.4326], ["N", 0.8333, 0.1667, 0.4326], ["Ga", 0.0, 0.5, 0.3895], ["Ga", 0.1667, 0.8333, 0.3895], ["Ga", 0.0, 0.0, 0.3895], ["Ga", 0.1667, 0.3333, 0.3895], ["Ga", 0.3333, 0.6667, 0.3895], ["Ga", 0.3333, 0.1667, 0.3895], ["Ga", 0.5, 0.5, 0.3895], ["Ga", 0.6667, 0.8333, 0.3895], ["Ga", 0.5, 0.0, 0.3895], ["Ga", 0.6667, 0.3333, 0.3895], ["Ga", 0.8333, 0.6667, 0.3895], ["Ga", 0.8333, 0.1667, 0.3895], ["N", 0.1667, 0.6667, 0.3754], ["N", 0.3333, 1.0, 0.3754], ["N", 0.1667, 0.1667, 0.3754], ["N", 0.3333, 0.5, 0.3754], ["N", 0.5, 0.8333, 0.3754], ["N", 0.5, 0.3333, 0.3754], ["N", 0.6667, 0.6667, 0.3754], ["N", 0.8333, 1.0, 0.3754], ["N", 0.6667, 0.1667, 0.3754], ["N", 0.8333, 0.5, 0.3754], ["N", 0.0, 0.8333, 0.3754], ["N", 1.0, 0.3333, 0.3754], ["H", 0.3333, 1.0, 0.3529], ["H", 0.1667, 0.1667, 0.3529], ["H", 0.3333, 0.5, 0.3529], ["H", 0.5, 0.8333, 0.3529], ["H", 0.6667, 0.6667, 0.3529], ["H", 0.6667, 0.1667, 0.3529], ["H", 0.8333, 0.5, 0.3529], ["H", 0.0, 0.8333, 0.3529], ["H", 1.0, 0.3333, 0.3529], ["Ga", 0.002, 0.5001, 0.0021], ["Ga", 0.1706, 0.8344, 0.9999], ["Ga", 0.0064, 0.0015, 0.0], ["Ga", 0.1726, 0.3334, 0.0018], ["Ga", 0.3352, 0.6666, 0.0003], ["Ga", 0.339, 0.1664, 0.9982], ["Ga", 0.5032, 0.5012, 0.0004], ["Ga", 0.6725, 0.8327, 0.0023], ["Ga", 0.5052, 0.9995, 0.0002], ["Ga", 0.6692, 0.3352, 0.9984], ["Ga", 0.8397, 0.6693, 0.0003], ["Ga", 0.8372, 0.1667, 0.9992], ["N", 0.17, 0.6686, 0.0145], ["N", 0.3382, 0.0006, 0.0135], ["N", 0.1734, 0.1658, 0.0145], ["N", 0.3379, 0.5027, 0.015], ["N", 0.5029, 0.8325, 0.0143], ["N", 0.5017, 0.333, 0.0134], ["N", 0.6713, 0.6649, 0.0147], ["N", 0.8399, 0.0023, 0.0144], ["N", 0.6702, 0.1688, 0.0133], ["N", 0.8341, 0.5, 0.0144], ["N", 0.0051, 0.8346, 0.0144], ["N", 0.003, 0.332, 0.0141], ["Ga", 0.1674, 0.6674, 0.0574], ["Ga", 0.3339, 0.0005, 0.0568], ["Ga", 0.1679, 0.1661, 0.0572], ["Ga", 0.3343, 0.5007, 0.0575], ["Ga", 0.5, 0.8332, 0.0573], ["Ga", 0.5, 0.3329, 0.0566], ["Ga", 0.6673, 0.666, 0.0575], ["Ga", 0.8349, 0.0009, 0.0572], ["Ga", 0.6674, 0.1675, 0.0566], ["Ga", 0.8326, 0.4998, 0.0572], ["Ga", 0.0007, 0.8335, 0.0572], ["Ga", 0.0001, 0.3326, 0.0572], ["N", 0.0, 0.5, 0.0714], ["N", 0.1667, 0.8333, 0.0714], ["N", 0.0, 0.0, 0.0714], ["N", 0.1667, 0.3333, 0.0714], ["N", 0.3333, 0.6667, 0.0714], ["N", 0.3333, 0.1667, 0.0714], ["N", 0.5, 0.5, 0.0714], ["N", 0.6667, 0.8333, 0.0714], ["N", 0.5, 0.0, 0.0714], ["N", 0.6667, 0.3333, 0.0714], ["N", 0.8333, 0.6667, 0.0714], ["N", 0.8333, 0.1667, 0.0714], ["Ga", 0.0, 0.5, 0.1145], ["Ga", 0.1667, 0.8333, 0.1145], ["Ga", 0.0, 0.0, 0.1145], ["Ga", 0.1667, 0.3333, 0.1145], ["Ga", 0.3333, 0.6667, 0.1145], ["Ga", 0.3333, 0.1667, 0.1145], ["Ga", 0.5, 0.5, 0.1145], ["Ga", 0.6667, 0.8333, 0.1145], ["Ga", 0.5, 0.0, 0.1145], ["Ga", 0.6667, 0.3333, 0.1145], ["Ga", 0.8333, 0.6667, 0.1145], ["Ga", 0.8333, 0.1667, 0.1145], ["N", 0.1667, 0.6667, 0.1286], ["N", 0.3333, 1.0, 0.1286], ["N", 0.1667, 0.1667, 0.1286], ["N", 0.3333, 0.5, 0.1286], ["N", 0.5, 0.8333, 0.1286], ["N", 0.5, 0.3333, 0.1286], ["N", 0.6667, 0.6667, 0.1286], ["N", 0.8333, 1.0, 0.1286], ["N", 0.6667, 0.1667, 0.1286], ["N", 0.8333, 0.5, 0.1286], ["N", 0.0, 0.8333, 0.1286], ["N", 1.0, 0.3333, 0.1286], ["Ga", 0.1667, 0.6667, 0.1718], ["Ga", 0.3333, 1.0, 0.1718], ["Ga", 0.1667, 0.1667, 0.1718], ["Ga", 0.3333, 0.5, 0.1718], ["Ga", 0.5, 0.8333, 0.1718], ["Ga", 0.5, 0.3333, 0.1718], ["Ga", 0.6667, 0.6667, 0.1718], ["Ga", 0.8333, 1.0, 0.1718], ["Ga", 0.6667, 0.1667, 0.1718], ["Ga", 0.8333, 0.5, 0.1718], ["Ga", 0.0, 0.8333, 0.1718], ["Ga", 1.0, 0.3333, 0.1718], ["N", 0.0, 0.5, 0.1859], ["N", 0.1667, 0.8333, 0.1859], ["N", 0.0, 0.0, 0.1859], ["N", 0.1667, 0.3333, 0.1859], ["N", 0.3333, 0.6667, 0.1859], ["N", 0.3333, 0.1667, 0.1859], ["N", 0.5, 0.5, 0.1859], ["N", 0.6667, 0.8333, 0.1859], ["N", 0.5, 0.0, 0.1859], ["N", 0.6667, 0.3333, 0.1859], ["N", 0.8333, 0.6667, 0.1859], ["N", 0.8333, 0.1667, 0.1859], ["Ga", 0.0, 0.5, 0.229], ["Ga", 0.1667, 0.8333, 0.229], ["Ga", 0.0, 0.0, 0.229], ["Ga", 0.1667, 0.3333, 0.229], ["Ga", 0.3333, 0.6667, 0.229], ["Ga", 0.3333, 0.1667, 0.229], ["Ga", 0.5, 0.5, 0.229], ["Ga", 0.6667, 0.8333, 0.229], ["Ga", 0.5, 0.0, 0.229], ["Ga", 0.6667, 0.3333, 0.229], ["Ga", 0.8333, 0.6667, 0.229], ["Ga", 0.8333, 0.1667, 0.229], ["N", 0.1667, 0.6667, 0.2431], ["N", 0.3333, 1.0, 0.2431], ["N", 0.1667, 0.1667, 0.2431], ["N", 0.3333, 0.5, 0.2431], ["N", 0.5, 0.8333, 0.2431], ["N", 0.5, 0.3333, 0.2431], ["N", 0.6667, 0.6667, 0.2431], ["N", 0.8333, 1.0, 0.2431], ["N", 0.6667, 0.1667, 0.2431], ["N", 0.8333, 0.5, 0.2431], ["N", 0.0, 0.8333, 0.2431], ["N", 1.0, 0.3333, 0.2431], ["H", 0.3333, 1.0, 0.2656], ["H", 0.1667, 0.1667, 0.2656], ["H", 0.3333, 0.5, 0.2656], ["H", 0.5, 0.8333, 0.2656], ["H", 0.6667, 0.6667, 0.2656], ["H", 0.6667, 0.1667, 0.2656], ["H", 0.8333, 0.5, 0.2656], ["H", 0.0, 0.8333, 0.2656], ["H", 1.0, 0.3333, 0.2656], ["Hf", 0.2209, 0.6641, 0.6986], ["O", 0.8951, 0.0067, 0.7622], ["Ga", 0.0791, 0.1531, 0.7764], ["O", 0.0716, 0.4942, 0.8065], ["Ga", 0.027, 0.8518, 0.8085], ["Ga", 0.8606, 0.5126, 0.68], ["O", 0.5489, 0.3372, 0.757], ["O", 0.9969, 0.9732, 0.6587], ["O", 0.3389, 0.271, 0.7008], ["O", 0.1096, 0.4498, 0.7066], ["O", 0.5481, 0.1406, 0.8079], ["O", 0.5879, 0.7559, 0.8513], ["O", 0.8723, 0.8264, 0.7055], ["Ga", 0.8361, 0.9527, 0.6828], ["O", 0.6516, 0.3723, 0.6617], ["O", 0.0153, 0.2649, 0.7572], ["Ga", 0.1506, 0.6098, 0.9377], ["O", 0.6954, 0.685, 0.7559], ["O", 0.326, 0.7635, 0.8135], ["Ga", 0.8772, 0.4262, 0.7999], ["O", 0.5624, 0.9887, 0.8557], ["Ga", 0.0155, 0.8379, 0.9366], ["O", 0.2042, 0.4991, 0.9135], ["Ga", 0.4883, 0.9721, 0.738], ["O", 0.0225, 0.8496, 0.7617], ["Ga", 0.2472, 0.1355, 0.8347], ["O", 0.3102, 0.1313, 0.6572], ["O", 0.6921, 0.1161, 0.7582], ["Hf", 0.5239, 0.3558, 0.9256], ["O", 0.31, 0.6384, 0.9597], ["O", 0.8149, 0.1403, 0.9591], ["O", 0.5008, 0.9826, 0.9589], ["Hf", 0.1882, 0.3443, 0.8838], ["O", 0.2006, 0.328, 0.9624], ["O", 0.1532, 0.2921, 0.8081], ["O", 0.0288, 0.6568, 0.9162], ["O", 0.4691, 0.6234, 0.7989], ["O", 0.6788, 0.8325, 0.9623], ["O", 0.5041, 0.5125, 0.9593], ["O", 0.5608, 0.1349, 0.7138], ["O", 0.4186, 0.6628, 0.711], ["O", 0.352, 0.4443, 0.7623], ["O", 0.3932, 0.2927, 0.8143], ["Ga", 0.1909, 0.8766, 0.8777], ["Ga", 0.3368, 0.4925, 0.9402], ["O", 0.0384, 0.8607, 0.8545], ["O", 0.8436, 0.249, 0.8147], ["Ga", 0.676, 0.5194, 0.7404], ["O", 0.8442, 0.9804, 0.8613], ["O", 0.8709, 0.6639, 0.6585], ["Ga", 0.6507, 0.9682, 0.9411], ["O", 0.7112, 0.5286, 0.9164], ["Ga", 0.4784, 0.0722, 0.8748], ["Ga", 0.8454, 0.5041, 0.9376], ["Ga", 0.9928, 0.2956, 0.6813], ["O", 0.1668, 0.6914, 0.8683], ["Ga", 0.7749, 0.5767, 0.8352], ["Hf", 0.6857, 0.7013, 0.9291], ["O", 0.1821, 0.8423, 0.9582], ["Ga", 0.8684, 0.8429, 0.7457], ["O", 0.5356, 0.504, 0.7163], ["Ga", 0.7648, 0.8609, 0.8302], ["O", 0.104, 0.0408, 0.8071], ["O", 0.8306, 0.7516, 0.8157], ["O", 0.8698, 0.8299, 0.9099], ["O", 0.3096, 0.3072, 0.9154], ["Ga", 0.1619, 0.1455, 0.6812], ["Ga", 0.3343, 0.99, 0.6776], ["Ga", 0.2664, 0.7753, 0.7752], ["Ga", 0.3451, 0.4337, 0.8074], ["O", 0.9498, 0.4325, 0.6586], ["O", 0.8815, 0.4158, 0.7591], ["Ga", 0.6818, 0.0983, 0.7997], ["O", 0.7273, 0.457, 0.802], ["O", 0.3282, 0.6622, 0.6594], ["Ga", 0.4933, 0.6701, 0.6748], ["Ga", 0.4943, 0.7833, 0.8188], ["O", 0.4877, 0.5132, 0.6575], ["Ga", 0.8834, 0.228, 0.9219], ["O", 0.353, 0.9305, 0.9031], ["O", 0.1977, 0.6305, 0.7478], ["O", 0.043, 0.3811, 0.8645], ["O", 0.1009, 0.7427, 0.7999], ["O", 0.6187, 0.5064, 0.8552], ["O", 0.9935, 0.505, 0.962], ["Ga", 0.8579, 0.1175, 0.7354], ["Ga", 0.5097, 0.3897, 0.6817], ["O", 0.8338, 0.249, 0.7082], ["Ga", 0.0564, 0.4417, 0.7462], ["O", 0.3526, 0.8726, 0.7065], ["O", 0.224, 0.1552, 0.7547], ["Ga", 0.722, 0.2831, 0.735], ["O", 0.7102, 0.9741, 0.7093], ["O", 0.993, 0.1293, 0.702], ["O", 0.1819, 0.8346, 0.6582], ["O", 0.6731, 0.3624, 0.9581], ["O", 0.0435, 0.005, 0.9599], ["O", 0.4978, 0.5532, 0.9072], ["Ga", 0.5477, 0.2952, 0.7977], ["Ga", 0.017, 0.814, 0.682], ["Ga", 0.1432, 0.6569, 0.8293], ["O", 0.1721, 0.9814, 0.7029], ["O", 0.0327, 0.6605, 0.6996], ["O", 0.672, 0.9267, 0.8066], ["O", 0.142, 0.1598, 0.864], ["O", 0.6628, 0.8172, 0.66], ["O", 0.3276, 0.954, 0.7601], ["Ga", 0.9945, 0.5234, 0.881], ["O", 0.754, 0.4511, 0.7149], ["Ga", 0.375, 0.319, 0.7397], ["O", 0.8861, 0.3904, 0.9102], ["Ga", 0.5109, 0.5742, 0.8667], ["Hf", 0.4879, 0.6482, 0.7511], ["Ga", 0.0273, 0.327, 0.8258], ["Ga", 0.6704, 0.9473, 0.8792], ["Ga", 0.3494, 0.9914, 0.9405], ["O", 0.5235, 0.2233, 0.8985], ["O", 0.1354, 0.9758, 0.9082], ["O", 0.3173, 0.0331, 0.8529], ["O", 0.1359, 0.2857, 0.6586], ["Ga", 0.668, 0.0939, 0.6852], ["O", 0.4711, 0.8205, 0.7609], ["O", 0.8576, 0.6892, 0.9592], ["Ga", 0.9958, 0.9723, 0.8803], ["O", 0.36, 0.1582, 0.9562], ["O", 0.7158, 0.088, 0.9075], ["O", 0.3325, 0.4646, 0.8511], ["Ga", 0.1571, 0.1673, 0.9383], ["O", 0.9119, 0.5356, 0.8453], ["O", 0.5094, 0.0263, 0.6593], ["O", 0.8203, 0.1301, 0.6587], ["O", 0.6128, 0.8266, 0.911], ["Ga", 0.1878, 0.9779, 0.7438], ["O", 0.0285, 0.1935, 0.9125]]}, "structure_after_r2scan": {"lattice_angstrom": [[9.567, 5.524, 0.0], [-9.567, 5.524, 0.0], [0.0, 0.0, 45.364]], "sites_fractional": [["Ga", 0.9916, 0.4906, 0.6188], ["Ga", 0.1657, 0.8335, 0.6171], ["Ga", 0.9989, 0.9975, 0.6179], ["Ga", 0.164, 0.3295, 0.6188], ["Ga", 0.3274, 0.6639, 0.6199], ["Ga", 0.3332, 0.1643, 0.6173], ["Ga", 0.4936, 0.4995, 0.6146], ["Ga", 0.6635, 0.8282, 0.6197], ["Ga", 0.5022, 0.0025, 0.6187], ["Ga", 0.6626, 0.3375, 0.6205], ["Ga", 0.8344, 0.666, 0.6183], ["Ga", 0.8294, 0.1615, 0.6182], ["N", 0.16, 0.6616, 0.6055], ["N", 0.3352, 0.9991, 0.6036], ["N", 0.1661, 0.1641, 0.6043], ["N", 0.3244, 0.4989, 0.6033], ["N", 0.4978, 0.8318, 0.6057], ["N", 0.4971, 0.3322, 0.6036], ["N", 0.6668, 0.6654, 0.6042], ["N", 0.8298, 0.9945, 0.6046], ["N", 0.6669, 0.1714, 0.6051], ["N", 0.83, 0.4978, 0.6043], ["N", 0.999, 0.8326, 0.6035], ["N", 0.9968, 0.3279, 0.6043], ["Ga", 0.1658, 0.6655, 0.5619], ["Ga", 0.3341, 0.0001, 0.561], ["Ga", 0.1667, 0.1666, 0.5613], ["Ga", 0.331, 0.4999, 0.5609], ["Ga", 0.4997, 0.8331, 0.5621], ["Ga", 0.5003, 0.3328, 0.561], ["Ga", 0.6678, 0.6675, 0.5612], ["Ga", 0.8327, 0.999, 0.5615], ["Ga", 0.6669, 0.1681, 0.5619], ["Ga", 0.8327, 0.4994, 0.5616], ["Ga", 0.9997, 0.8333, 0.561], ["Ga", 0.9998, 0.3327, 0.5615], ["N", 0.0, 0.5, 0.5471], ["N", 0.1667, 0.8333, 0.5471], ["N", 0.0, 0.0, 0.5471], ["N", 0.1667, 0.3333, 0.5471], ["N", 0.3333, 0.6667, 0.5471], ["N", 0.3333, 0.1667, 0.5471], ["N", 0.5, 0.5, 0.5471], ["N", 0.6667, 0.8333, 0.5471], ["N", 0.5, 0.0, 0.5471], ["N", 0.6667, 0.3333, 0.5471], ["N", 0.8333, 0.6667, 0.5471], ["N", 0.8333, 0.1667, 0.5471], ["Ga", 0.0, 0.5, 0.504], ["Ga", 0.1667, 0.8333, 0.504], ["Ga", 0.0, 0.0, 0.504], ["Ga", 0.1667, 0.3333, 0.504], ["Ga", 0.3333, 0.6667, 0.504], ["Ga", 0.3333, 0.1667, 0.504], ["Ga", 0.5, 0.5, 0.504], ["Ga", 0.6667, 0.8333, 0.504], ["Ga", 0.5, 0.0, 0.504], ["Ga", 0.6667, 0.3333, 0.504], ["Ga", 0.8333, 0.6667, 0.504], ["Ga", 0.8333, 0.1667, 0.504], ["N", 0.1667, 0.6667, 0.4899], ["N", 0.3333, 1.0, 0.4899], ["N", 0.1667, 0.1667, 0.4899], ["N", 0.3333, 0.5, 0.4899], ["N", 0.5, 0.8333, 0.4899], ["N", 0.5, 0.3333, 0.4899], ["N", 0.6667, 0.6667, 0.4899], ["N", 0.8333, 1.0, 0.4899], ["N", 0.6667, 0.1667, 0.4899], ["N", 0.8333, 0.5, 0.4899], ["N", 0.0, 0.8333, 0.4899], ["N", 1.0, 0.3333, 0.4899], ["Ga", 0.1667, 0.6667, 0.4467], ["Ga", 0.3333, 1.0, 0.4467], ["Ga", 0.1667, 0.1667, 0.4467], ["Ga", 0.3333, 0.5, 0.4467], ["Ga", 0.5, 0.8333, 0.4467], ["Ga", 0.5, 0.3333, 0.4467], ["Ga", 0.6667, 0.6667, 0.4467], ["Ga", 0.8333, 1.0, 0.4467], ["Ga", 0.6667, 0.1667, 0.4467], ["Ga", 0.8333, 0.5, 0.4467], ["Ga", 0.0, 0.8333, 0.4467], ["Ga", 1.0, 0.3333, 0.4467], ["N", 0.0, 0.5, 0.4326], ["N", 0.1667, 0.8333, 0.4326], ["N", 0.0, 0.0, 0.4326], ["N", 0.1667, 0.3333, 0.4326], ["N", 0.3333, 0.6667, 0.4326], ["N", 0.3333, 0.1667, 0.4326], ["N", 0.5, 0.5, 0.4326], ["N", 0.6667, 0.8333, 0.4326], ["N", 0.5, 0.0, 0.4326], ["N", 0.6667, 0.3333, 0.4326], ["N", 0.8333, 0.6667, 0.4326], ["N", 0.8333, 0.1667, 0.4326], ["Ga", 0.0, 0.5, 0.3895], ["Ga", 0.1667, 0.8333, 0.3895], ["Ga", 0.0, 0.0, 0.3895], ["Ga", 0.1667, 0.3333, 0.3895], ["Ga", 0.3333, 0.6667, 0.3895], ["Ga", 0.3333, 0.1667, 0.3895], ["Ga", 0.5, 0.5, 0.3895], ["Ga", 0.6667, 0.8333, 0.3895], ["Ga", 0.5, 0.0, 0.3895], ["Ga", 0.6667, 0.3333, 0.3895], ["Ga", 0.8333, 0.6667, 0.3895], ["Ga", 0.8333, 0.1667, 0.3895], ["N", 0.1667, 0.6667, 0.3754], ["N", 0.3333, 1.0, 0.3754], ["N", 0.1667, 0.1667, 0.3754], ["N", 0.3333, 0.5, 0.3754], ["N", 0.5, 0.8333, 0.3754], ["N", 0.5, 0.3333, 0.3754], ["N", 0.6667, 0.6667, 0.3754], ["N", 0.8333, 1.0, 0.3754], ["N", 0.6667, 0.1667, 0.3754], ["N", 0.8333, 0.5, 0.3754], ["N", 0.0, 0.8333, 0.3754], ["N", 1.0, 0.3333, 0.3754], ["H", 0.3333, 1.0, 0.3529], ["H", 0.1667, 0.1667, 0.3529], ["H", 0.3333, 0.5, 0.3529], ["H", 0.5, 0.8333, 0.3529], ["H", 0.6667, 0.6667, 0.3529], ["H", 0.6667, 0.1667, 0.3529], ["H", 0.8333, 0.5, 0.3529], ["H", 0.0, 0.8333, 0.3529], ["H", 1.0, 0.3333, 0.3529], ["Ga", 0.9999, 0.5013, 0.002], ["Ga", 0.169, 0.836, 0.9998], ["Ga", 0.0057, 0.0037, 0.9998], ["Ga", 0.1709, 0.3359, 0.0023], ["Ga", 0.3334, 0.6683, 0.0004], ["Ga", 0.3393, 0.1685, 0.9982], ["Ga", 0.5014, 0.5027, 0.0005], ["Ga", 0.6711, 0.8343, 0.0024], ["Ga", 0.5033, 0.0007, 0.0003], ["Ga", 0.6677, 0.337, 0.9985], ["Ga", 0.838, 0.6711, 0.0002], ["Ga", 0.8348, 0.1679, 0.9989], ["N", 0.1681, 0.6701, 0.0144], ["N", 0.3366, 0.0018, 0.0135], ["N", 0.1732, 0.168, 0.0141], ["N", 0.3367, 0.5046, 0.0151], ["N", 0.5016, 0.8338, 0.0144], ["N", 0.5009, 0.335, 0.0135], ["N", 0.67, 0.6665, 0.0146], ["N", 0.8394, 0.0043, 0.0142], ["N", 0.6686, 0.1701, 0.0133], ["N", 0.8328, 0.5021, 0.0144], ["N", 0.004, 0.8368, 0.0142], ["N", 0.0006, 0.3332, 0.0141], ["Ga", 0.1671, 0.6676, 0.0573], ["Ga", 0.3337, 0.0006, 0.0568], ["Ga", 0.168, 0.1663, 0.0571], ["Ga", 0.3342, 0.501, 0.0576], ["Ga", 0.4997, 0.8333, 0.0574], ["Ga", 0.4999, 0.3331, 0.0567], ["Ga", 0.6671, 0.6661, 0.0575], ["Ga", 0.835, 0.0014, 0.0572], ["Ga", 0.6671, 0.1676, 0.0566], ["Ga", 0.8324, 0.5001, 0.0572], ["Ga", 0.0005, 0.8338, 0.0571], ["Ga", 0.9995, 0.3327, 0.0573], ["N", 0.0, 0.5, 0.0714], ["N", 0.1667, 0.8333, 0.0714], ["N", 0.0, 0.0, 0.0714], ["N", 0.1667, 0.3333, 0.0714], ["N", 0.3333, 0.6667, 0.0714], ["N", 0.3333, 0.1667, 0.0714], ["N", 0.5, 0.5, 0.0714], ["N", 0.6667, 0.8333, 0.0714], ["N", 0.5, 0.0, 0.0714], ["N", 0.6667, 0.3333, 0.0714], ["N", 0.8333, 0.6667, 0.0714], ["N", 0.8333, 0.1667, 0.0714], ["Ga", 0.0, 0.5, 0.1145], ["Ga", 0.1667, 0.8333, 0.1145], ["Ga", 0.0, 0.0, 0.1145], ["Ga", 0.1667, 0.3333, 0.1145], ["Ga", 0.3333, 0.6667, 0.1145], ["Ga", 0.3333, 0.1667, 0.1145], ["Ga", 0.5, 0.5, 0.1145], ["Ga", 0.6667, 0.8333, 0.1145], ["Ga", 0.5, 0.0, 0.1145], ["Ga", 0.6667, 0.3333, 0.1145], ["Ga", 0.8333, 0.6667, 0.1145], ["Ga", 0.8333, 0.1667, 0.1145], ["N", 0.1667, 0.6667, 0.1286], ["N", 0.3333, 1.0, 0.1286], ["N", 0.1667, 0.1667, 0.1286], ["N", 0.3333, 0.5, 0.1286], ["N", 0.5, 0.8333, 0.1286], ["N", 0.5, 0.3333, 0.1286], ["N", 0.6667, 0.6667, 0.1286], ["N", 0.8333, 1.0, 0.1286], ["N", 0.6667, 0.1667, 0.1286], ["N", 0.8333, 0.5, 0.1286], ["N", 0.0, 0.8333, 0.1286], ["N", 1.0, 0.3333, 0.1286], ["Ga", 0.1667, 0.6667, 0.1718], ["Ga", 0.3333, 1.0, 0.1718], ["Ga", 0.1667, 0.1667, 0.1718], ["Ga", 0.3333, 0.5, 0.1718], ["Ga", 0.5, 0.8333, 0.1718], ["Ga", 0.5, 0.3333, 0.1718], ["Ga", 0.6667, 0.6667, 0.1718], ["Ga", 0.8333, 1.0, 0.1718], ["Ga", 0.6667, 0.1667, 0.1718], ["Ga", 0.8333, 0.5, 0.1718], ["Ga", 0.0, 0.8333, 0.1718], ["Ga", 1.0, 0.3333, 0.1718], ["N", 0.0, 0.5, 0.1859], ["N", 0.1667, 0.8333, 0.1859], ["N", 0.0, 0.0, 0.1859], ["N", 0.1667, 0.3333, 0.1859], ["N", 0.3333, 0.6667, 0.1859], ["N", 0.3333, 0.1667, 0.1859], ["N", 0.5, 0.5, 0.1859], ["N", 0.6667, 0.8333, 0.1859], ["N", 0.5, 0.0, 0.1859], ["N", 0.6667, 0.3333, 0.1859], ["N", 0.8333, 0.6667, 0.1859], ["N", 0.8333, 0.1667, 0.1859], ["Ga", 0.0, 0.5, 0.229], ["Ga", 0.1667, 0.8333, 0.229], ["Ga", 0.0, 0.0, 0.229], ["Ga", 0.1667, 0.3333, 0.229], ["Ga", 0.3333, 0.6667, 0.229], ["Ga", 0.3333, 0.1667, 0.229], ["Ga", 0.5, 0.5, 0.229], ["Ga", 0.6667, 0.8333, 0.229], ["Ga", 0.5, 0.0, 0.229], ["Ga", 0.6667, 0.3333, 0.229], ["Ga", 0.8333, 0.6667, 0.229], ["Ga", 0.8333, 0.1667, 0.229], ["N", 0.1667, 0.6667, 0.2431], ["N", 0.3333, 1.0, 0.2431], ["N", 0.1667, 0.1667, 0.2431], ["N", 0.3333, 0.5, 0.2431], ["N", 0.5, 0.8333, 0.2431], ["N", 0.5, 0.3333, 0.2431], ["N", 0.6667, 0.6667, 0.2431], ["N", 0.8333, 1.0, 0.2431], ["N", 0.6667, 0.1667, 0.2431], ["N", 0.8333, 0.5, 0.2431], ["N", 0.0, 0.8333, 0.2431], ["N", 1.0, 0.3333, 0.2431], ["H", 0.3333, 1.0, 0.2656], ["H", 0.1667, 0.1667, 0.2656], ["H", 0.3333, 0.5, 0.2656], ["H", 0.5, 0.8333, 0.2656], ["H", 0.6667, 0.6667, 0.2656], ["H", 0.6667, 0.1667, 0.2656], ["H", 0.8333, 0.5, 0.2656], ["H", 0.0, 0.8333, 0.2656], ["H", 1.0, 0.3333, 0.2656], ["Hf", 0.2301, 0.6728, 0.6983], ["O", 0.88, 0.0158, 0.7631], ["Ga", 0.0639, 0.1618, 0.7781], ["O", 0.0653, 0.5063, 0.8073], ["Ga", 0.0129, 0.8605, 0.8069], ["Ga", 0.859, 0.5223, 0.68], ["O", 0.5323, 0.3644, 0.7552], ["O", 0.9968, 0.9855, 0.6592], ["O", 0.325, 0.2916, 0.7024], ["O", 0.1101, 0.4618, 0.7077], ["O", 0.5395, 0.1543, 0.8037], ["O", 0.5803, 0.7659, 0.8523], ["O", 0.8703, 0.8391, 0.7056], ["Ga", 0.8285, 0.9602, 0.6822], ["O", 0.6541, 0.3761, 0.6608], ["O", 0.012, 0.2765, 0.7572], ["Ga", 0.1444, 0.6129, 0.938], ["O", 0.6664, 0.6959, 0.7528], ["O", 0.3126, 0.7923, 0.8154], ["Ga", 0.8724, 0.4388, 0.7985], ["O", 0.5427, 0.9811, 0.856], ["Ga", 0.01, 0.841, 0.9358], ["O", 0.1975, 0.5047, 0.9136], ["Ga", 0.4694, 0.994, 0.7374], ["O", 0.0032, 0.8591, 0.7613], ["Ga", 0.24, 0.147, 0.8343], ["O", 0.3439, 0.1698, 0.6587], ["O", 0.7013, 0.1437, 0.757], ["Hf", 0.5144, 0.3547, 0.9266], ["O", 0.3054, 0.6428, 0.9598], ["O", 0.8087, 0.1433, 0.9586], ["O", 0.496, 0.9827, 0.9591], ["Hf", 0.1785, 0.3491, 0.8837], ["O", 0.1911, 0.3356, 0.9625], ["O", 0.1434, 0.3037, 0.809], ["O", 0.0209, 0.6607, 0.9167], ["O", 0.441, 0.6454, 0.8021], ["O", 0.6757, 0.836, 0.9625], ["O", 0.4973, 0.5132, 0.9595], ["O", 0.5574, 0.1535, 0.7137], ["O", 0.4199, 0.6722, 0.7128], ["O", 0.3459, 0.4644, 0.7631], ["O", 0.3843, 0.3059, 0.8135], ["Ga", 0.1839, 0.8854, 0.8769], ["Ga", 0.3322, 0.4985, 0.9399], ["O", 0.0299, 0.8659, 0.8528], ["O", 0.8343, 0.2618, 0.8146], ["Ga", 0.6542, 0.5361, 0.7345], ["O", 0.8347, 0.9846, 0.8606], ["O", 0.8715, 0.6731, 0.6583], ["Ga", 0.6463, 0.972, 0.9411], ["O", 0.7001, 0.5304, 0.9169], ["Ga", 0.4685, 0.0781, 0.8749], ["Ga", 0.8384, 0.5094, 0.9379], ["Ga", 0.992, 0.3098, 0.6816], ["O", 0.1593, 0.7016, 0.8684], ["Ga", 0.7672, 0.5866, 0.8346], ["Hf", 0.6784, 0.7043, 0.9293], ["O", 0.1783, 0.8468, 0.958], ["Ga", 0.8473, 0.8513, 0.7454], ["O", 0.5567, 0.5312, 0.7025], ["Ga", 0.7498, 0.8677, 0.8288], ["O", 0.0937, 0.0503, 0.8072], ["O", 0.8168, 0.7595, 0.8143], ["O", 0.8609, 0.8322, 0.9095], ["O", 0.2987, 0.309, 0.9159], ["Ga", 0.1513, 0.1585, 0.6838], ["Ga", 0.3365, 0.0056, 0.6772], ["Ga", 0.2591, 0.796, 0.7763], ["Ga", 0.3348, 0.4497, 0.8081], ["O", 0.9499, 0.4405, 0.6587], ["O", 0.8899, 0.4359, 0.7585], ["Ga", 0.6765, 0.113, 0.7974], ["O", 0.7209, 0.4663, 0.8016], ["O", 0.3276, 0.6621, 0.6607], ["Ga", 0.5035, 0.6474, 0.6791], ["Ga", 0.4802, 0.8172, 0.8252], ["O", 0.4572, 0.4926, 0.6538], ["Ga", 0.8704, 0.2345, 0.9215], ["O", 0.3472, 0.9392, 0.9029], ["O", 0.2166, 0.6438, 0.7507], ["O", 0.0345, 0.3902, 0.8652], ["O", 0.0829, 0.7473, 0.7982], ["O", 0.6116, 0.5195, 0.8545], ["O", 0.9879, 0.5074, 0.9619], ["Ga", 0.8531, 0.1304, 0.7352], ["Ga", 0.4869, 0.368, 0.6765], ["O", 0.8292, 0.2623, 0.7063], ["Ga", 0.0648, 0.4581, 0.7477], ["O", 0.3467, 0.8855, 0.7061], ["O", 0.2046, 0.164, 0.7551], ["Ga", 0.7306, 0.3056, 0.734], ["O", 0.7078, 0.986, 0.7093], ["O", 0.9867, 0.1418, 0.7028], ["O", 0.1822, 0.8631, 0.657], ["O", 0.6698, 0.3655, 0.9583], ["O", 0.0404, 0.0108, 0.9592], ["O", 0.4881, 0.5606, 0.9076], ["Ga", 0.5391, 0.3122, 0.7956], ["Ga", 0.0162, 0.8251, 0.6817], ["Ga", 0.1275, 0.6701, 0.8292], ["O", 0.1695, 0.9998, 0.7022], ["O", 0.0407, 0.6743, 0.698], ["O", 0.6574, 0.9394, 0.8072], ["O", 0.1318, 0.1649, 0.864], ["O", 0.6596, 0.8089, 0.661], ["O", 0.3072, 0.9681, 0.7593], ["Ga", 0.987, 0.5329, 0.8812], ["O", 0.7584, 0.4718, 0.716], ["Ga", 0.3516, 0.3277, 0.7414], ["O", 0.8747, 0.3963, 0.9098], ["Ga", 0.502, 0.5829, 0.8671], ["Hf", 0.4654, 0.6787, 0.7557], ["Ga", 0.0168, 0.3388, 0.8265], ["Ga", 0.6632, 0.9502, 0.8793], ["Ga", 0.3467, 0.9944, 0.9408], ["O", 0.5203, 0.2321, 0.8976], ["O", 0.1241, 0.9735, 0.9066], ["O", 0.3113, 0.0443, 0.8524], ["O", 0.1295, 0.292, 0.6587], ["Ga", 0.6648, 0.1035, 0.6853], ["O", 0.4656, 0.8587, 0.7623], ["O", 0.8536, 0.6932, 0.9591], ["Ga", 0.9845, 0.9719, 0.8791], ["O", 0.3677, 0.1643, 0.9565], ["O", 0.7041, 0.0932, 0.9067], ["O", 0.324, 0.4695, 0.8522], ["Ga", 0.1394, 0.1771, 0.9385], ["O", 0.9068, 0.5509, 0.8457], ["O", 0.5086, 0.0331, 0.6593], ["O", 0.8135, 0.1275, 0.6586], ["O", 0.6067, 0.832, 0.9114], ["Ga", 0.1665, 0.9882, 0.7431], ["O", 0.0157, 0.2, 0.9124]]}, "definitions": "The barrier for holes is the channel's valence edge less the insulator's, and that for electrons is the insulator's conduction edge less the channel's. By our own rule, the glass's valence edge passes over one filled level for every 20 anions, which in oxides usually puts it 0.2 to 0.7 eV under the highest, and with nitrogen can put it further. Its conduction edge passes over up to as many empty levels that are spread over fewer than ten atoms.", "run_times": ["r²SCAN and HSE06 on the channel's crystal (4 atoms): 11 s on 16 vCPUs (Intel Xeon).", "melt, quench and vibrations of the glass with PET-MAD, 6 runs (120 atoms): 2,593 to 2,874 s each on 4 vCPUs (AMD EPYC).", "r²SCAN relaxation of the glass in the DFT code, 6 runs (120 atoms): 208 to 909 s each on 16 vCPUs (AMD EPYC, Intel Xeon).", "levels of the glass in the DFT code, once with HSE06 and twice with dielectric-dependent PBE0, 6 runs (120 atoms): 415 to 1,217 s each on 16 vCPUs (AMD EPYC, Intel Xeon).", "melt and quench of the insulator on the channel with PET-MAD, 10 runs (302 atoms): 1,265 to 1,930 s each on 16 vCPUs (AMD EPYC).", "r²SCAN relaxation of the stack in the DFT code, 10 runs (392 atoms): 365 to 1,472 s each on 16 vCPUs (AMD EPYC, Intel Xeon)."]}